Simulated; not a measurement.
{"formula": "Ba2GeAsN", "space_group": "P2_1/m", "property": "relaxed structure and formation energy", "method": {"name": "r²SCAN+rVV10", "program": "dft"}, "notes": ["A learned potential took the relaxation's first steps, and DFT finished it. No distortion of lower symmetry was looked for, except any that an order of spins or orbitals brings, so the crystal may be unstable against one.", "The hull is built from a list of measured and predicted phases of these elements, in the same method. Most of those were relaxed by a learned potential and then loosely by DFT, which in a few left the potential's cell as it was.", "A label such as Ba1 counts that element's sites, in the structure's order.", "Our list of phases has no other structure of this formula, so none was compared."], "caution": "Some of these results are doubtful; see the notes after them.", "values": {"formation_energy_eV_per_atom": -0.925, "energy_above_hull_meV_per_atom": 95, "cohesive_energy_eV_per_atom": 4.2, "band_gap_eV": 0.19, "gap_is_direct": false, "least_direct_gap_eV": 0.39, "density_g_per_cm3": 5.48, "volume_Å3_per_atom": 26.44, "magnetic_order": "none", "dimensions_of_bonding": 3, "is_polar": false, "nearest_neighbours_Å": {"Ge–N": 1.84, "Ge–As": 2.64, "Ba–N": 2.68}, "neighbours": {"Ba1": "2 N at 3.08 Å, 3 Ge (1 at 3.16 and 2 at 3.17 Å) and 3 As (1 at 3.36 and 2 at 3.71 Å) [1 more As at 3.99 Å]", "Ba2": "3 N (1 at 2.68 and 2 at 2.77 Å) and 3 As (1 at 3.39 and 2 at 3.50 Å) [BaN₃As₃ octahedron, angles 73 to 102°]", "Ge": "1 N at 1.84 Å and 2 As at 2.64 Å [GeNAs₂ trigonal pyramid]", "As": "2 Ge at 2.64 Å (104° apart) and 6 Ba at 3.36 to 3.71 Å", "N": "1 Ge at 1.84 Å and 5 Ba (1 at 2.68, 2 at 2.77 and 2 at 3.08 Å)"}, "shortest_distances_of_other_pairs_Å": {"Ba–Ba": 3.9}, "lowest_mixture_of_other_formulas": [{"formula": "Ba5As4", "space_group": "Cmce", "share_of_atoms": 0.45, "formation_energy_eV_per_atom": -1.375, "structure_is_by_analogy": true}, {"formula": "BaGeN2", "space_group": "Cmce", "share_of_atoms": 0.4, "formation_energy_eV_per_atom": -0.763, "structure_is_by_analogy": true}, {"formula": "BaGe2", "space_group": "Pnma", "share_of_atoms": 0.15, "formation_energy_eV_per_atom": -0.644, "structure_is_from": "the Materials Project"}], "energy_above_that_mixture_meV_per_atom": 95}, "structure": {"cell": {"a": 7.047, "b": 4.158, "c": 9.607, "beta": 110.07}, "sites": [["Ba", "2e", 0.197, 0.25, 0.3886], ["Ba", "2e", 0.7572, 0.25, 0.9789], ["Ge", "2e", 0.1649, 0.25, 0.709], ["As", "2e", 0.5969, 0.25, 0.2736], ["N", "2e", 0.0327, 0.25, 0.8443]], "relaxed_in": "r²SCAN+rVV10", "before_relaxation": {"source": "a calculated one from the Alexandria database", "space_group": "P2_1/m", "cell": {"a": 7.092, "b": 4.297, "c": 9.713, "beta": 110.26}, "sites": [["Ba", "2e", 0.1957, 0.25, 0.3909], ["Ba", "2e", 0.7563, 0.25, 0.9779], ["Ge", "2e", 0.1673, 0.25, 0.7125], ["As", "2e", 0.5981, 0.25, 0.2755], ["N", "2e", 0.0354, 0.25, 0.8466]]}}, "notes_on_the_results": {"notes": ["With a gap as narrow as this crystal's, r²SCAN+rVV10 can put the wrong valley lowest, as it does in Ge.", "Through its 3 As and 2 N, Ba1 shares edges with 8 Ba and 1 Ge, and corners with 7 Ba (Ba–N/As–Ba 126 to 172°) and 6 Ge. Through its 3 As and 3 N, Ba2 shares edges with 10 Ba and 3 Ge, and corners with 7 Ba (Ba–N/As–Ba 126 to 172°) and 3 Ge. Through its 2 As and 1 N, Ge shares edges with 4 Ba, and corners with 9 Ba and 2 Ge (Ge–As–Ge 104°).", "The formation energy is relative to bcc Ba, diamond Ge, grey As and N₂ molecules.", "No moments survive from a start with parallel spins.", "The band gap is indirect, from a point near k = (0.49, 0.11, 0.03) to a point near k = (0.44, 0, −0.56). The least direct gap lies at a point near k = (0.55, 0, −0.32). Here k is in the reciprocal axes of the conventional cell.", "In r²SCAN+rVV10, a gap as narrow as this crystal's is often half the real one, or less."], "on_the_method": {"known_error": "On compounds with a large volume per atom in our tests, it missed measured formation enthalpies by 0.06 eV per atom and volumes by 1.7% on average. Its competing phases and elements may have used any of our builds. Put on one zero, their energies agreed within 0.13 meV per atom in nine of ten, but about one magnetic run in fifty ended in another state."}}, "run_times": {"relaxation_and_ground_state": ["The learned potential PET-MAD, first guess at the structure, which DFT may not use (10 atoms): 11 s on 4 vCPUs (Intel Xeon).", "r²SCAN+rVV10 single point, 4 runs (10 atoms): from 8 s (50 k-points, light settings) to 18 s (144 k-points) on 4 vCPUs (AMD EPYC), summing to 50 s.", "r²SCAN+rVV10 relaxation (10 atoms, 72 k-points, 7 steps): 13 s on 16 vCPUs (AMD EPYC).", "r²SCAN+rVV10 single point with band energies, 3 runs (10 atoms, 96 k-points): from 8 s (bands at 35 k-points) to 12 s (bands at 163 k-points) on 16 vCPUs (AMD EPYC), summing to 29 s.", "Together these used 15 vCPU-minutes."]}}